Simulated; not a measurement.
{"formula": "Co2P3O10", "space_group": "P2_1/m", "property": "electric field gradients and quadrupole couplings", "method": {"name": "r²SCAN+U (U = 2.3 eV on Co)", "program": "dft", "known_error": "In our tests on 74 crystals, none a known magnet or with a U, 83 quadrupole couplings lay typically 10% from the measured ones, but small ones can be far off, and in four salts with nearly degenerate d orbitals Fe's Mössbauer splittings were mostly 1.6 to 3 times too large."}, "notes": ["The gradients are for atoms at rest. Vzz is the tensor's principal value of largest size. A coupling is the size of eQVzz/h, for the isotope's tabulated quadrupole moment Q (Stone, IAEA, INDC(NDS)-0833, 2021). A site's number counts its element's sites in the structure's order.", "The gradients are those of the magnetic state, whose order, uneven filling of the orbitals or slight distortion can give a site a gradient or an asymmetry that the structure's symmetry forbids. Where it makes a site's atoms differ, the largest is given. An NQR line leaves out the hyperfine field of that order, which would split it.", "The remaining notes are on the crystal's structure and ground state.", "In our tests on oxides, the gap in r²SCAN with a U missed measured ones by 0.5 eV on average, and was about as often too wide as too narrow.", "r²SCAN+U can choose the wrong magnetic order, or give one to a crystal that really has none."], "caution": "The crystal's structure or ground state is in some doubt; see the notes after the results.", "values": {"sites": {"Co": {"Vzz_1e21_V_per_m2": -10.6, "asymmetry": 0.41, "Vzz_axis": "at 49° to its shortest bond (to O)", "isotope": "59Co", "quadrupole_coupling_size_MHz": 107, "highest_NQR_line_MHz": 22.6}, "P1": {"Vzz_1e21_V_per_m2": -6.33, "asymmetry": 0.46}, "P2": {"Vzz_1e21_V_per_m2": 4.46, "asymmetry": 0.41}, "P3": {"Vzz_1e21_V_per_m2": 4.43, "asymmetry": 0.15}, "O1": {"Vzz_1e21_V_per_m2": 9.71, "asymmetry": 0.52, "isotope": "17O", "quadrupole_coupling_size_MHz": 6.01, "highest_NQR_line_MHz": 1.72}, "O2": {"Vzz_1e21_V_per_m2": 14.0, "asymmetry": 0.36, "isotope": "17O", "quadrupole_coupling_size_MHz": 8.69, "highest_NQR_line_MHz": 2.54}, "O3": {"Vzz_1e21_V_per_m2": 13.8, "asymmetry": 0.39, "isotope": "17O", "quadrupole_coupling_size_MHz": 8.55, "highest_NQR_line_MHz": 2.5}, "O4": {"Vzz_1e21_V_per_m2": 9.69, "asymmetry": 0.79, "isotope": "17O", "quadrupole_coupling_size_MHz": 6.0, "highest_NQR_line_MHz": 1.64}, "O5": {"Vzz_1e21_V_per_m2": 10.2, "asymmetry": 0.32, "isotope": "17O", "quadrupole_coupling_size_MHz": 6.32, "highest_NQR_line_MHz": 1.86}, "O6": {"Vzz_1e21_V_per_m2": 9.47, "asymmetry": 0.53, "isotope": "17O", "quadrupole_coupling_size_MHz": 5.86, "highest_NQR_line_MHz": 1.67}, "O7": {"Vzz_1e21_V_per_m2": 8.34, "asymmetry": 0.47, "isotope": "17O", "quadrupole_coupling_size_MHz": 5.16, "highest_NQR_line_MHz": 1.49}}}, "structure": {"cell": {"a": 4.669, "b": 8.359, "c": 8.879, "beta": 98.58}, "sites": [["Co", "4f", 0.0514, 0.071, 0.3307], ["P", "2e", 0.3336, 0.25, 0.8129], ["P", "2e", 0.4751, 0.25, 0.1491], ["P", "2e", 0.6114, 0.25, 0.5399], ["O", "2e", 0.2993, 0.25, 0.4553], ["O", "2e", 0.5238, 0.25, 0.9759], ["O", "2e", 0.5956, 0.25, 0.7163], ["O", "2e", 0.7881, 0.25, 0.2346], ["O", "4f", 0.1702, 0.0977, 0.7874], ["O", "4f", 0.2266, 0.597, 0.4897], ["O", "4f", 0.3158, 0.0985, 0.1802]], "relaxed_in": "r²SCAN+U (U = 2.3 eV on Co)", "starting_structure": "a calculated one from the Alexandria database"}, "ground_state": {"method": "r²SCAN+U", "program": "dft", "energy_above_hull_meV_per_atom": 27, "magnetic_order": "antiferromagnetic", "kind_of_order_is_decided_in_this_method": false}, "notes_on_the_results": {"notes": ["By Löwdin's projections, Co's d orbitals hold 7.00 electrons, and dxy + dx²−y² − (dxz + dyz)/2 − dz² is −0.38, with z along the axis of Vzz. These counts move charge from anions to cations, so they compare only between sites with like neighbours, and to about 0.03 electron. A positive imbalance makes Vzz more positive, but uneven p orbitals, which aren't counted, often outweigh it.", "The remaining notes are on the crystal's structure and ground state.", "The electrons with a U may settle in several states, and this is the lowest that a search found in this cell."]}, "run_times": {"this_property": ["r²SCAN+U single point with electric field gradients (60 atoms, 60 k-points, spin-polarised): 4.0 min on 16 vCPUs (Intel Xeon).", "r²SCAN+U single point (60 atoms, 60 k-points, spin-polarised): 2.6 min on 16 vCPUs (AMD EPYC).", "Together these used 1.8 vCPU-hours."]}}